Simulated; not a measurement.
{"formula": "CsCuPS3", "space_group": "P2_1/c", "property": "refractive index and optical absorption", "method": {"name": "r²SCAN+rVV10 by independent particles, moved to HSE06's gap, without excitons, local fields, phonons or spin–orbit coupling", "program": "dft", "known_error": "In our tests on 54 crystals with direct gaps over 1.2 eV, it missed the refractive index measured below the gap by 3% on average, while Abbe numbers were about a quarter too high, and absorption near the edge was often only half the measured."}, "notes": ["Local fields, which are strong in a molecule or a molecular ion, would lower the index most along its bonds, and can halve the birefringence.", "The onsets share the error of HSE06's gap. In our tests on 80 compounds of Cu or Ag, HSE06 missed the measured gap by 0.35 eV on average, and was usually too narrow.", "The remaining notes are on the crystal's structure and ground state.", "r²SCAN+rVV10 puts Cu's and Ag's filled d levels too high, so such a compound's gap is typically 0.6 to 1.1 eV too narrow, and can close."], "structure": {"cell": {"a": 9.46, "b": 12.731, "c": 10.28, "beta": 103.78}, "sites": [["Cs", "4e", 0.1148, 0.1824, 0.1216], ["Cs", "4e", 0.3639, 0.6532, 0.8306], ["Cu", "4e", 0.0475, 0.0473, 0.4032], ["Cu", "4e", 0.4778, 0.5994, 0.4595], ["P", "4e", 0.217, 0.0375, 0.8351], ["P", "4e", 0.2858, 0.5424, 0.164], ["S", "4e", 0.0047, 0.0759, 0.7611], ["S", "4e", 0.1381, 0.6602, 0.1079], ["S", "4e", 0.2503, 0.572, 0.4832], ["S", "4e", 0.2776, 0.0686, 0.5192], ["S", "4e", 0.342, 0.169, 0.8829], ["S", "4e", 0.4917, 0.5937, 0.242]], "relaxed_in": "r²SCAN+rVV10", "starting_structure": "a calculated one from the Materials Project"}, "values": {"refractive_index_at_long_wavelengths": 2.18, "electronic_permittivity": 4.74, "refractive_index_at_589_nm": 2.27, "refractive_index_at_589_nm_by_polarisation": {"at 29° from c": 2.16, "along b": 2.22, "at 42° from a": 2.41}, "birefringence_at_long_wavelengths": 0.214, "birefringence_at_589_nm": 0.25, "abbe_number": 18, "onset_of_direct_absorption_at_1_per_μm_eV": 3.52, "onset_above_band_gap_eV": 0.21, "onset_of_direct_absorption_at_10_per_μm_eV": 4.14, "direct_absorption_at_589_nm_per_μm": 0, "efficiency_of_an_ideal_solar_cell_0.5_μm_thick_by_direct_absorption_percent": 1.2}, "ground_state": {"method": "r²SCAN+rVV10", "program": "dft", "energy_above_hull_meV_per_atom": 0, "magnetic_order": "none"}, "notes_on_the_results": {"notes": ["Every transition is moved up by 0.98 eV, which makes the least direct gap 3.37 eV, as in HSE06. The band gap in HSE06 is 3.31 eV, and without phonons nothing is absorbed between the two.", "The transition across r²SCAN+rVV10's least direct gap, at Γ, is forbidden or nearly so: its Kane energy 2|p|²/m is under 0.01 eV. The first transition at that point whose mean Kane energy is 1 eV or more lies 0.95 eV higher.", "Some polarisation reaches 1 per μm at 3.47 eV, and at 3.64 eV all of them do, a spread of 0.17 eV. The first polarisation lies at 45° from c and the last along b, 90° apart.", "Up to 10 eV, the mean ε₂, smoothed by 0.1 eV, has peaks of 5.5 at 6.3 eV and 6.5 at 8.9 eV."]}, "run_times": {"this_property": ["HSE06 single point with band energies (48 atoms, 4 k-points, bands at 7 k-points): 65 s on 32 vCPUs (AMD EPYC).", "r²SCAN+rVV10 single point with independent-particle optics (48 atoms, 16 k-points, 8-point k-mesh for the optics, 421 bands, k·p interpolation between the k-points): 99 s on 16 vCPUs (AMD EPYC).", "r²SCAN+rVV10 single point with independent-particle optics (48 atoms, 16 k-points, 1 k-point for the optics, 83 empty bands): 67 s on 16 vCPUs (AMD EPYC).", "Together these used 79 vCPU-minutes."]}}